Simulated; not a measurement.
{"material": "amorphous Al₇₄Y₁₆B₁₀ oxynitride with 49% N", "nominal_atomic_percent": {"Al": 33.56, "B": 4.54, "N": 26.78, "O": 27.87, "Y": 7.26}, "how_its_cells_were_made": "The learned potential PET-MAD-S 1.6 cooled 6 melts of about 97 atoms (starting temperature 3600 to 4200 K) at 99 to 110 K/ps, with its pressure corrected to DFT's, to 45% of their starting temperature, and then to 300 K in a few ps. VASP, in r²SCAN+rVV10 without spin, then relaxed each glass's atoms and volume at 0 K. Springs kept the hot anions from pairing. So fast a quench leaves more disorder than a real glass has, and the composition may really crystallise or unmix.", "caution": "Some of these results are doubtful; see the notes after them.", "cells": 6, "density": {"method": "The volume that VASP's r²SCAN+rVV10 gave after the learned potential's quench.", "known_error": "It was 4% from the measured density (root mean square) in 45 oxide glasses and dense films.", "g_per_cm3": 3.41}, "thermal_conductivity": {"method": "Calculated by the harmonic theory of Allen and Feldman, in r²SCAN+rVV10 without spin, by our plane-wave PAW DFT code. That relaxed each cell's atoms again at its volume, to 0.003 eV/Å, and found its force constants by perturbation theory, at 500 eV and Γ. They were interpolated to 4×4×4 wavevectors, with the long-ranged forces of the Born charges. A mode's diffusivity sums its couplings to the others by the heat flux, and we gave that sum's delta function a Gaussian's standard deviation of 1.5 to 1.6 meV, which is four spacings of the lower half of the modes. The modes have Bose–Einstein statistics, and the structure is frozen at every temperature. Anharmonicity, the long free paths of sound waves, any electrons' heat and a film's interfaces are left out.", "known_error": "It usually reads low, and it failed its check on films. For about 55 bulk oxide glasses at room temperature, it gave a median 0.8 of the measured value, and 0.65 to 1.1 for eight in ten. About a quarter of those were measured as diffusivities, which we multiplied by our own heat capacities. For 19 oxide and nitride films the median was 0.8 too, but that range was 0.5 to 1.6, and it predicted the changes between one laboratory's films no better than assuming none. In–Zn and In–Ga–Zn oxides read 0.45 to 0.75, and no oxide of Hf or Zr could be checked. Other temperatures are nearly unchecked, and the cold values can be much lower still, as Si₃N₄'s was at 100 K.", "numerical_tests": "In tests on three to fourteen oxide cells each, other k-points, a higher cutoff or HSE06 moved the value at 300 K by under 2%. Twice the atoms moved Al₂O₃'s by 2%, and SiO₂'s by −1 ± 8%. VASP's force constants, with our own sum, agreed within 3% in two cells.", "cautions": ["Some of these results are doubtful; see the notes after them."], "at_300_k_w_per_m_k": 1.11, "its_standard_error_over_the_cells": 0.03, "by_cell_at_300_k_w_per_m_k": {"1": 1.12, "2": 1.11, "3": 1.23, "4": 1.1, "5": 1.01, "6": 1.09}, "thermal_diffusivity_at_300_k_mm2_per_s": 0.49, "by_temperature_w_per_m_k": {"100 K": 0.445, "150 K": 0.691, "200 K": 0.877, "250 K": 1.01, "300 K": 1.11, "400 K": 1.24, "500 K": 1.31, "600 K": 1.35}, "notes_on_the_results": {"cautions": ["In cell 2, halving or doubling the Gaussian changes the value at 100 K by 12%."]}}, "minimum_thermal_conductivity": {"method": "Cahill and Pohl's formula, for comparison, with the speeds of sound from Voigt's averages of VASP's r²SCAN+rVV10 elastic constants. For those a learned potential proposed how the ions follow a strain.", "known_error": "For about 75 oxides and nitrides, the value at 300 K was a median 1.0 times the measured one, and 0.7 to 1.6 for eight in ten. Such cells' Young's moduli average about a fifth under the measured ones, so the speeds are probably a tenth low.", "longitudinal_and_transverse_speeds_km_per_s": [7.68, 4.19], "at_300_k_w_per_m_k": 1.3, "at_high_temperature_w_per_m_k": 1.7}, "thermodynamics": {"method": "Our harmonic sums over the same r²SCAN+rVV10 modes of our DFT code, at constant volume.", "known_error": "They weren't checked against measurements. They leave out anharmonicity, expansion, the glass transition and the configurational entropy.", "heat_capacity_j_per_g_k": {"100 K": 0.202, "150 K": 0.346, "200 K": 0.474, "250 K": 0.58, "300 K": 0.663, "400 K": 0.78, "500 K": 0.853, "600 K": 0.899}, "vibrational_entropy_at_300_k_j_per_k_and_mole_of_atoms": 13.7, "zero_point_energy_mev_per_atom": 91.7}, "vibrations": {"method": "Our sums over the same harmonic r²SCAN+rVV10 modes and Allen–Feldman diffusivities of our DFT code, with the cells pooled. A participation ratio is 1 where all atoms share a mode's energy equally.", "known_error": "They weren't checked against measurements. In four cells of various glasses, VASP's wavenumbers agreed within about 5 cm⁻¹ (root mean square). So small a cell describes the lowest band poorly, and overstates a localised mode's participation ratio.", "columns": ["per cent of the modes", "their mean diffusivity in mm²/s", "per cent of the conductivity at 300 K", "their mean participation ratio at Γ", "per cent of the infrared intensity at Γ, by the Born charges of every cell"], "by_wavenumber_per_cm": {"0 to 100": [3.3, 1.013, 10.3, 0.13, 0.6], "100 to 200": [11.4, 0.601, 20.8, 0.3, 2.6], "200 to 300": [14.2, 0.59, 23.6, 0.47, 4.5], "300 to 400": [13.8, 0.541, 19.0, 0.46, 6.9], "400 to 500": [11.5, 0.439, 11.1, 0.43, 8.8], "500 to 600": [11.3, 0.322, 6.7, 0.38, 14.4], "600 to 700": [11.0, 0.242, 4.0, 0.3, 20.4], "700 to 800": [10.1, 0.219, 2.6, 0.25, 18.5], "800 to 900": [7.1, 0.225, 1.5, 0.18, 8.9], "900 to 1000": [3.0, 0.141, 0.3, 0.07, 3.6], "1000 to 1100": [0.9, 0.061, 0.0, 0.03, 1.6], "1100 to 1200": [0.8, 0.022, 0.0, 0.03, 1.9], "1200 to 1300": [0.5, 0.059, 0.0, 0.03, 2.0], "1300 to 1400": [0.6, 0.097, 0.0, 0.03, 3.3], "1400 to 1500": [0.1, 0.02, 0.0, 0.03, 0.4], "1700 to 1800": [0.1, 0.033, 0.0, 0.02, 0.4], "1800 to 1900": [0.2, 0.024, 0.0, 0.02, 1.0], "1900 to 2000": [0.1, 0.023, 0.0, 0.02, 0.4]}}, "dielectric_response": {"method": "Perturbation theory in r²SCAN+rVV10 by our DFT code, on a shifted 2×2×2 mesh, with the ions' part from the harmonic modes at Γ. One soft mode can dominate that part in a cell, so these are medians over every cell.", "known_error": "These weren't themselves checked against measurements. In 356 oxide cells both constants were a median 2% above those of a method in VASP, whose static constant erred by about 25% against measured oxides. That one was 1.6 to 1.8 times too high for five of nine films with much La or Zr, and only 0.4 to 0.6 of the four highest measured constants, those of Nb₂O₅, SrTa₂O₆, LaLuO₃ and a bismuth borate.", "electronic_dielectric_constant": 3.71, "static_dielectric_constant": 10.9, "mean_born_charges_e": {"Al": 2.62, "B": 1.75, "N": -2.38, "O": -2.11, "Y": 3.6}}, "notes_on_the_results": {"caution": ["In these cells, as last relaxed in r²SCAN+rVV10 by our DFT code, boron has only two neighbours within 2 Å at 5 of 26 sites. The learned potential's fast quench often leaves such atoms, which a real glass needn't have. In r²SCAN+rVV10, cells with them typically have a harmonic mode at 1,800 to 2,100 cm⁻¹, which cells without them lack."]}, "run_times": ["r²SCAN+rVV10 relaxation, perturbation theory with a field and Allen–Feldman sums in our DFT code, 6 runs (97 atoms): 340 to 400 s each on 16 vCPUs (AMD EPYC)."]}